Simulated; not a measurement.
{"material": "amorphous Hf₅₈Nb₂₀Y₁₂La₁₀ oxide", "nominal_atomic_percent": {"Hf": 19.4, "La": 3.34, "Nb": 6.69, "O": 66.56, "Y": 4.01}, "how_its_cells_were_made": "The learned potential PET-MAD-S 1.6 cooled 6 melts of about 100 atoms (starting temperature 4100 to 4500 K) at 91 to 98 K/ps, with its pressure corrected to DFT's, to 45% of their starting temperature, and then to 300 K in a few ps. VASP, in r²SCAN+rVV10 without spin, then relaxed each glass's atoms and volume at 0 K. Springs kept the hot anions from pairing. So fast a quench leaves more disorder than a real glass has, and the composition may really crystallise or unmix.", "cell": "Number 5 of 6. One cell's values scatter about the glass's.", "atoms_in_the_cell": {"Hf": 19, "La": 4, "Nb": 6, "O": 65, "Y": 4}, "structure": {"method": "A learned potential's quench, last relaxed in r²SCAN+rVV10 by our DFT code.", "cubic_cell_side_angstrom": 11.067, "positions_angstrom": {"Hf": [[5.88, 4.48, 1.5], [3.62, 8.74, 6.27], [7.71, 3.04, 6.72], [0.26, 7.22, 5.76], [9.19, 7.35, 3.39], [5.6, 4.75, 4.78], [6.35, 8.77, 8.45], [2.55, 4.35, 4.69], [2.53, 4.01, 1.42], [4.09, 10.37, 3.24], [7.3, 4.45, 9.74], [2.33, 9.93, 0.64], [4.34, 5.84, 7.85], [10.7, 1.99, 5.95], [5.93, 7.84, 3.17], [0.87, 10.38, 6.24], [3.67, 11.04, 8.73], [9.4, 9.8, 8.18], [7.62, 6.42, 6.53]], "La": [[10.16, 5.1, 0.86], [0.34, 1.39, 2.52], [7.72, 0.03, 3.25], [1.98, 7.49, 2.88]], "Nb": [[5.21, 1.41, 0.66], [8.92, 3.59, 3.74], [4.81, 1.31, 5.51], [10.4, 4.76, 8.54], [2.36, 2.71, 7.85], [4.58, 7.01, 11.03]], "O": [[3.91, 5.42, 5.86], [9.68, 3.14, 7.27], [2.12, 3.12, 3.15], [5.79, 9.69, 2.48], [9.65, 0.34, 9.66], [6.26, 3.05, 10.98], [4.95, 9.88, 7.55], [0.6, 0.63, 4.73], [3.31, 6.73, 9.72], [9.92, 11.02, 6.63], [1.1, 8.37, 0.56], [3.75, 1.44, 7.22], [8.66, 2.0, 5.04], [7.49, 10.38, 8.74], [5.34, 0.91, 3.69], [6.14, 4.7, 6.86], [4.13, 5.15, 0.56], [2.84, 7.3, 7.39], [9.63, 10.8, 2.2], [5.93, 6.6, 1.64], [3.72, 10.76, 5.21], [9.3, 6.89, 5.5], [0.82, 3.52, 8.78], [5.79, 8.29, 10.26], [8.45, 5.34, 8.13], [2.47, 1.49, 9.44], [1.62, 3.2, 6.13], [6.47, 1.43, 6.27], [11.01, 5.98, 9.85], [2.44, 10.04, 7.4], [3.72, 8.16, 1.18], [7.26, 2.73, 8.62], [3.49, 4.07, 8.31], [9.45, 3.72, 10.01], [9.22, 2.68, 2.16], [4.33, 3.03, 5.08], [2.19, 9.97, 2.7], [0.78, 0.1, 0.45], [1.38, 5.56, 1.7], [5.76, 5.72, 9.44], [6.52, 6.57, 4.67], [7.74, 8.68, 3.66], [3.88, 0.18, 1.27], [4.38, 2.85, 1.56], [7.65, 5.04, 0.53], [11.02, 8.73, 7.14], [8.11, 8.16, 7.62], [4.14, 5.06, 3.32], [7.96, 4.52, 5.36], [5.21, 0.73, 9.94], [1.79, 8.71, 5.31], [2.89, 9.59, 9.84], [9.26, 5.35, 3.1], [0.98, 2.99, 0.64], [10.4, 8.83, 9.58], [6.71, 3.82, 3.22], [9.51, 7.49, 1.44], [0.87, 1.16, 7.43], [10.69, 3.31, 4.34], [4.25, 8.41, 4.2], [10.92, 8.05, 3.85], [6.9, 0.77, 1.07], [0.15, 5.83, 7.24], [5.63, 7.38, 7.09], [1.4, 5.94, 4.66]], "Y": [[10.21, 9.38, 0.59], [7.64, 1.1, 9.96], [0.28, 1.69, 9.98], [1.28, 7.78, 9.2]]}}, "density": {"method": "The volume that VASP's r²SCAN+rVV10 gave after the learned potential's quench.", "known_error": "It was 4% from the measured density (root mean square) in 45 oxide glasses and dense films.", "g_per_cm3": 7.23}, "thermal_conductivity": {"method": "Calculated by the harmonic theory of Allen and Feldman, in r²SCAN+rVV10 without spin, by our plane-wave PAW DFT code. That relaxed the cell's atoms again at its volume, to 0.003 eV/Å, and found its force constants by perturbation theory, at 500 eV and Γ. They were interpolated to 4×4×4 wavevectors, with the long-ranged forces of the Born charges. A mode's diffusivity sums its couplings to the others by the heat flux, and we gave that sum's delta function a Gaussian's standard deviation of 1.1 meV, which is four spacings of the lower half of the modes. The modes have Bose–Einstein statistics, and the structure is frozen at every temperature. Anharmonicity, the long free paths of sound waves, any electrons' heat and a film's interfaces are left out.", "known_error": "It usually reads low, and it failed its check on films. For about 55 bulk oxide glasses at room temperature, it gave a median 0.8 of the measured value, and 0.65 to 1.1 for eight in ten. About a quarter of those were measured as diffusivities, which we multiplied by our own heat capacities. For 19 oxide and nitride films the median was 0.8 too, but that range was 0.5 to 1.6, and it predicted the changes between one laboratory's films no better than assuming none. In–Zn and In–Ga–Zn oxides read 0.45 to 0.75, and no oxide of Hf or Zr could be checked. Other temperatures are nearly unchecked, and the cold values can be much lower still, as Si₃N₄'s was at 100 K.", "at_300_k_w_per_m_k": 0.747, "along_x_y_and_z_at_300_k_w_per_m_k": [0.722, 0.745, 0.776], "by_temperature_w_per_m_k": {"100 K": 0.394, "150 K": 0.528, "200 K": 0.626, "250 K": 0.697, "300 K": 0.747, "400 K": 0.811, "500 K": 0.847, "600 K": 0.868}}, "dielectric_response": {"method": "Perturbation theory in r²SCAN+rVV10 by our DFT code, on a shifted 2×2×2 mesh, with the ions' part from the harmonic modes at Γ. One soft mode can dominate that part in a cell.", "known_error": "These weren't themselves checked against measurements. In 356 oxide cells both constants were a median 2% above those of a method in VASP, whose static constant erred by about 25% against measured oxides. That one was 1.6 to 1.8 times too high for five of nine films with much La or Zr, and only 0.4 to 0.6 of the four highest measured constants, those of Nb₂O₅, SrTa₂O₆, LaLuO₃ and a bismuth borate.", "electronic_dielectric_constant": 4.2, "static_dielectric_constant": 23.6, "mean_born_charges_e": {"Hf": 4.87, "La": 4.29, "Nb": 5.85, "O": -2.47, "Y": 3.94}}, "run_times": ["r²SCAN+rVV10 relaxation, perturbation theory with a field and Allen–Feldman sums in our DFT code (98 atoms): 882 s on 16 vCPUs (AMD EPYC)."]}